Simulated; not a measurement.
{"formula": "Mg2OSe", "space_group": "Pmmn", "property": "point defect", "of": {"defect": "interstitial H"}, "method": {"name": "DD-RSH-CAM supercell at one k-point, with the atoms held where r²SCAN left them after a search in PBEsol, and corrected for its size", "program": "VASP 6.6.1, with our DFT code for the band gap and the permittivities, and pydefect 0.10.1 for the correction", "known_error": "Hydrogen's levels were 0.13 eV from measured ones on average in eight semiconductors, though in wide gaps it came out deep where a shallow state is also seen."}, "notes": ["Charges from +1 to −1 were calculated, in a supercell of 64 atoms whose images lie 10.9 Å apart. There, at one mean-value k-point, away from Γ, VASP relaxed eleven defect structures with PBEsol, and then, with r²SCAN, the best at each charge that the defect held. A relaxation stops, often at its first step in the second functional, once it is predicted to gain under 4 meV more in the first or 8 meV in the second, and that gain is counted. One that runs out of steps may have up to 50 meV left. The size correction (after Kumagai and Oba) uses a static permittivity of 12.6 to 15.2 by axis.", "Only its likeliest places were calculated, so a lower one may have been missed. Only the nearest neighbours are listed, so longer bonds may be left out.", "In our tests on nine oxides of Zn, Cd or main-group metals, DD-RSH-CAM's gap was always wider than the measured one, by 0.7 eV on average. So this gap may be too wide, and levels may lie nearer one edge or both than is given.", "The remaining notes are on the crystal's structure and ground state.", "The gap in r²SCAN is typically 20 to 30% too narrow, by our tests."], "values": {"host_band_gap_eV": 4.28, "stable_charges": [1, -1], "transition_levels": [{"charges": "+1/-1", "above_valence_band_eV": 2.69, "below_conduction_band_eV": 1.59}]}, "structure": {"origin_choice": 2, "cell": {"a": 3.684, "b": 4.047, "c": 8.092}, "sites": [["Mg", "2a", 0.25, 0.25, 0.1697], ["Mg", "2b", 0.25, 0.75, 0.4538], ["O", "2a", 0.25, 0.25, 0.4237], ["Se", "2a", 0.25, 0.25, 0.8339]], "relaxed_in": "r²SCAN", "starting_structure": "a calculated one from the Alexandria database"}, "ground_state": {"method": "r²SCAN", "program": "our DFT code", "energy_above_hull_meV_per_atom": 71, "magnetic_order": "none"}, "notes_on_the_results": {"notes": ["VASP then ran DD-RSH-CAM on three of the defect's structures and on the perfect cell, with the atoms held. Those are the states that were stable in r²SCAN or might become so, and the hybrid hasn't tested any other charge. The valence-band top is the perfect cell's highest level, moved by r²SCAN's step from its k-point to the true top, and the gap of 4.3 eV is DD-RSH-CAM's by our DFT code. DD-RSH-CAM's share of exact exchange falls from 100% at short range to 21% at long range, which is the inverse of the crystal's electronic permittivity, and is half way between at 0.4 Å.", "As the Fermi level rises through the gap, the defect's charge goes from +1 to −1. (+1/−1) lies 2.69 eV above the valence-band top and 1.59 eV below the conduction-band bottom. It takes more than one electron at once (negative U), and there the charge 0 lies 0.70 eV higher.", "Counting from the valence-band top, the study from r²SCAN's energies, in HSE06's gap of 3.6 eV, has (+1/−1) at 2.17 eV. That puts (+1/−1) 1.40 eV below HSE06's conduction-band bottom.", "At a charge of +1, it has 1 O at 1.00 Å. At a charge of −1, it has 3 Mg at 1.82 to 1.86 Å."]}, "run_times": {"this_property": ["Our DFT code, r²SCAN DFPT permittivity and Born charges with their ground state (8 atoms, 72 k-points, 500-point k-mesh for the density and further k-points of its own for the field's response): 94 s on 4 vCPUs (AMD EPYC).", "Our DFT code, RPA@r²SCAN dielectric matrix at one q-point with its ground state (8 atoms, 4 k-points, 1,083 empty bands, 150 eV screening cutoff): 11 s on 16 vCPUs (Intel Xeon).", "Our DFT code, DD-RSH-CAM single point (8 atoms, 75 k-points): 9 s on 16 vCPUs (AMD EPYC 9R45).", "Our DFT code, DD-RSH-CAM's screened stand-in single point with band energies (8 atoms, 75 k-points, bands at 3 k-points): 34 s on 16 vCPUs (Intel Xeon).", "Our DFT code, r²SCAN single point (8 atoms, 72 k-points): 5 s on 4 vCPUs (Intel Xeon 6975P-C).", "Our DFT code, HSE06 single point with band energies (8 atoms, 75 k-points, bands at 3 k-points): 28 s on 16 vCPUs (Intel Xeon).", "Our DFT code, r²SCAN single point with band energies (8 atoms, 160 k-points, bands at 4 k-points): 5 s on 4 vCPUs (AMD EPYC 9R45).", "Our DFT code, r²SCAN DFPT Γ-point phonons, permittivity and Born charges with their ground state (8 atoms, 72 k-points, 500-point k-mesh for the density and further k-points of its own for the field's response): 26 s on 16 vCPUs (AMD EPYC).", "pydefect, finite-size charge corrections, 13 runs: 2 to 3 s each on 4 vCPUs (AMD EPYC), summing to 32 s.", "Its runs, timed or not, include those on the perfect crystal, and the semilocal search for the defect's structures."]}}